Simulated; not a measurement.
{"formula": "LiY(BH4)4", "space_group": "P-42m", "property": "Seebeck coefficient against doping and temperature", "of": {"carriers": "holes"}, "method": {"name": "Boltzmann equation at a constant relaxation time, on r²SCAN's bands with spin–orbit coupling and without rVV10", "program": "The DFT code and BoltzTraP2 26.3.1", "known_error": "In our only tests with gaps over 1 eV in r²SCAN, on three oxides and TiCoSb, whose gaps reach 2.2 eV, it fell short of all 14 measured coefficients, typically by a third."}, "notes": ["BoltzTraP2 interpolated the bands from 108 k-points that symmetry leaves distinct, and misses further points near the edges by about 1 meV.", "Each mass is that of one parabolic band with as many holes and the same conductivity or Seebeck coefficient.", "The values without an axis are for grains of all orientations side by side.", "While one sign of carrier conducts, the coefficient depends on how the relaxation time changes with energy, and not on its length. The second set of values has scattering in proportion to the density of states, which in doped crystals missed measurements by more, nearly always falling short, and sometimes had the wrong sign.", "Doping only moves the Fermi level in the static crystal's bands, which is crude at 10²¹ per cm³. Phonon drag and polarons are left out, and whether the crystal can be so doped or so heated isn't calculated.", "The remaining notes are on the crystal's structure and ground state.", "The gap in r²SCAN+rVV10 is typically 20 to 30% too narrow, by our tests."], "caution": "Some of these results are doubtful; see the notes after them.", "values": {"net_doping_per_cm3": [1e+18, 1e+19, 1e+20, 1e+21], "seebeck_coefficient_microvolt_per_K": {"300 K": [664, 466, 275, 113], "600 K": [755, 556, 359, 169], "900 K": [797, 599, 401, 206]}, "seebeck_coefficient_with_scattering_by_density_of_states_microvolt_per_K": {"300 K": [570, 374, 191, 63], "600 K": [683, 485, 290, 114], "900 K": [740, 541, 344, 155]}, "seebeck_coefficient_by_axis_microvolt_per_K": {"a": {"300 K": [661, 464, 272, 108], "600 K": [751, 552, 355, 166], "900 K": [794, 596, 398, 204]}, "c": {"300 K": [669, 472, 281, 122], "600 K": [762, 564, 366, 175], "900 K": [802, 604, 406, 210]}}, "conductivity_over_relaxation_time_1e18_per_ohm_m_s": {"300 K": [0.013, 0.13, 1.3, 12], "600 K": [0.011, 0.11, 1.1, 9.8], "900 K": [0.0086, 0.086, 0.86, 7.9]}, "conductivity_over_relaxation_time_by_axis_1e18_per_ohm_m_s": {"a": {"300 K": [0.012, 0.12, 1.2, 11], "600 K": [0.01, 0.1, 1.0, 9.1], "900 K": [0.008, 0.08, 0.8, 7.3]}, "c": {"300 K": [0.013, 0.13, 1.3, 13], "600 K": [0.012, 0.12, 1.2, 11], "900 K": [0.0098, 0.098, 0.97, 9.1]}}, "fermi_level_below_the_valence_band_top_eV": {"300 K": [-0.12, -0.06, 0.0, 0.09], "600 K": [-0.32, -0.2, -0.08, 0.06], "900 K": [-0.54, -0.36, -0.18, 0.01]}, "conductivity_mass_in_electron_masses": {"300 K": [2.2, 2.2, 2.3, 2.4], "600 K": [2.6, 2.6, 2.6, 2.9], "900 K": [3.3, 3.3, 3.3, 3.6]}, "seebeck_mass_in_electron_masses": {"300 K": [3.8, 3.8, 3.9, 4.2], "600 K": [3.8, 3.8, 3.8, 3.7], "900 K": [3.5, 3.5, 3.5, 3.4]}, "highest_power_factor_over_relaxation_time_1e10_W_per_m_K2_s": {"300 K": 15, "600 K": 28, "900 K": 34}, "doping_at_that_power_factor_per_cm3": {"300 K": 7e+20, "600 K": 1e+21, "900 K": 1e+21}, "seebeck_coefficient_at_that_power_factor_microvolt_per_K": {"300 K": 132, "600 K": 172, "900 K": 206}, "gap_of_these_bands_eV": 6.05}, "structure": {"cell": {"a": 6.127, "c": 5.538}, "sites": [["Li", "1a", 0, 0, 0], ["Y", "1d", 0.5, 0.5, 0], ["B", "4n", 0.2517, 0.2517, 0.2197], ["H", "4n", 0.131, 0.131, 0.3258], ["H", "4n", 0.2344, 0.2344, 0.9974], ["H", "8o", 0.2131, 0.4442, 0.2664]], "relaxed_in": "r²SCAN+rVV10", "starting_structure": "a calculated one from the Materials Project"}, "ground_state": {"method": "r²SCAN+rVV10", "program": "dft", "energy_above_hull_meV_per_atom": 15, "magnetic_order": "none"}, "notes_on_the_results": {"notes": ["The bands have a gap of 6.05 eV, against a gap of 6.07 eV without spin–orbit coupling.", "Within 0.3 eV of their top, the valence bands have maxima at M (one valley), at R (2 valleys, 0.03 eV lower), at A (one valley, shared by 3 bands of one spin, 0.28 eV lower) and at A (one valley, in one spin–orbit branch, 0.29 eV lower). Valleys with a barrier of under 15 meV between them count as one. Where the coupling parts the spins, a valley that is named for a point may lie beside it.", "The highest power factor is sought among the dopings of 10¹⁷ to 10²¹ per cm³ that give the coefficient the carriers' own sign, and leave the Fermi level within 0.5 eV of the gap. At 900 K it is still rising at one of those limits."]}, "run_times": {"this_property": ["r²SCAN single point, 2 runs (22 atoms): 9 s (48 k-points) and 15 s (180 k-points) on 4 vCPUs (AMD EPYC).", "r²SCAN single point with band energies (22 atoms, 48 k-points, bands at 55 k-points): 6 s on 16 vCPUs (AMD EPYC).", "r²SCAN single point with band energies, 2 runs (22 atoms, 48 k-points): 10 s (bands at 23 k-points) and 12 s (bands at 30 k-points) on 4 vCPUs (AMD EPYC).", "r²SCAN+SOC single point with band energies, 2 runs (22 atoms, 48 k-points): 8 s (bands at 30 k-points) and 20 s (bands at 118 k-points) on 16 vCPUs (AMD EPYC).", "BoltzTraP2, band interpolation and Boltzmann transport (22 atoms, 26 bands, 108 irreducible k-points): 8 s on 4 vCPUs (AMD EPYC).", "BoltzTraP2, band interpolation and search for valleys (22 atoms, 26 bands, 108 irreducible k-points): 2 s on 4 vCPUs (AMD EPYC).", "Together these used 13 vCPU-minutes."]}}